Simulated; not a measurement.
{"formula": "SrCuHgF6", "space_group": "C2", "property": "band gap", "method": {"name": "HSE06, without phonons or spin–orbit coupling, but for the values that name the coupling", "program": "dft", "known_error": "In our tests on 44 magnetic insulators of 3d metals, HSE06 missed the measured gap, mostly an edge of absorption, by 0.7 eV on average, and was usually too wide."}, "notes": ["The least direct gap is taken within one spin.", "Excitations within a partly filled d shell can absorb light far below this gap.", "That is with the moments along c, and is only an estimate, since a magnet's band edges may be other states in the two methods.", "Coordinates of k are in the reciprocal axes of the conventional cell.", "The remaining notes are on the crystal's structure and ground state.", "r²SCAN can choose the wrong magnetic order, or give one to a crystal that really has none."], "caution": "The crystal's structure or ground state is in some doubt; see the notes after the results.", "structure": {"cell": {"a": 11.358, "b": 8.7, "c": 5.946, "beta": 115.45}, "sites": [["Sr", "2a", 0, 0, 0], ["Sr", "2b", 0, 0.3594, 0.5], ["Cu", "4c", 0.2426, 0.7629, 0.6843], ["Hg", "4c", 0.2029, 0.6233, 0.1283], ["F", "4c", 0.112, 0.2114, 0.8865], ["F", "4c", 0.1132, 0.7902, 0.2825], ["F", "4c", 0.1335, 0.4244, 0.2815], ["F", "4c", 0.1495, 0.1416, 0.4204], ["F", "4c", 0.1502, 0.5806, 0.7195], ["F", "4c", 0.1626, 0.8906, 0.8383]], "relaxed_in": "r²SCAN", "starting_structure": "a calculated one from the Alexandria database"}, "values": {"band_gap_eV": 4.25, "gap_type": "indirect, but nearly direct", "valence_top_at": "zone-boundary point k = (0.5, 0.5, 0)", "conduction_bottom_at": "Γ", "least_direct_gap_eV": 4.26, "least_direct_gap_at": "Γ", "band_gap_with_spin_orbit_eV": 4.24, "sizes_of_the_largest_moments_within_atomic_spheres_μB": {"Cu": 0.82}}, "ground_state": {"method": "r²SCAN", "program": "dft", "energy_above_hull_meV_per_atom": 60, "band_gap_eV": 1.53, "band_gap_with_spin_orbit_eV": 1.52, "magnetic_order": "ferromagnetic", "kind_of_order_is_decided_in_this_method": false}, "notes_on_the_results": {"notes": ["Both edges belong to the minority spin.", "The gap with spin–orbit coupling is HSE06's, less the 0.01 eV that the coupling takes from the gap in r²SCAN on this structure.", "The remaining notes are on the crystal's structure and ground state.", "The crystal's relaxation began in space group P312 with 9 atoms in the primitive cell, and didn't keep that symmetry.", "The magnetic order is undecided, since the lowest states are too close to rank with confidence.", "The gap depends on the order: in r²SCAN and on the same k-points, another state, with opposed spins and no net moment, has a gap that is 0.05 eV wider."]}, "run_times": {"this_property": ["HSE06 single point with band energies (18 atoms, 30 k-points, bands at 5 k-points, spin-polarised): 91 s on 16 vCPUs (Intel Xeon)."]}}